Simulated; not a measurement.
{"formula": "FeVTe2", "space_group": "Pmna", "property": "magnetic ground state among collinear orders", "method": {"name": "r²SCAN+rVV10", "program": "dft", "known_error": "On metals of V to Ni other than oxides and halides in our tests, it told rightly whether a magnet has a net moment or is an antiferromagnet in 82 of 96, made strong magnets' net moments 14% too large on average, and gave moments to 13 of 22 that have no magnetic order. Its competing phases and elements may have used any of our builds. Put on one zero, their energies agreed within 0.13 meV per atom in nine of ten, but about one magnetic run in fifty ended in another state."}, "notes": ["The moments are spins alone, and a site's is that within a sphere whose radius is about 0.4 of its atom's shortest bond.", "A label such as Te1 counts that element's sites, in the structure's order.", "The values with spin–orbit coupling rest on a further run, with no atom moved and the spins started along c. All the others leave it out.", "Plain r²SCAN's moments in the antiferromagnetic metals that we tested were about right where the measured ones are large, but 1 to 2 μB too high where those are about 2 μB or less. Plain r²SCAN also gives moments, small or large, to many metals that have no magnetic order.", "The ground state's band edges weren't searched for again with spin–orbit coupling, so its gap with that may be too wide. The ground state's two gaps alone don't show whether spin–orbit coupling has inverted the bands.", "r²SCAN puts the magnetic metals Cr, Fe and Co too low in energy beside many of their compounds, so this crystal's energy above the hull may be too high."], "caution": "Some of these results are doubtful; see the notes after them.", "values": {"magnetic_order": "antiferromagnetic", "kind_of_order_is_decided_in_this_method": false, "net_moment_μB_per_formula_unit": 0.0, "site_moments_μB": {"Fe": [2.89, -2.89], "V": [2.08, -2.08], "Te1": [0.1, -0.1], "Te2": [0.13, -0.13]}, "with_spin_orbit": {"sizes_of_spin_moments_μB": {"Fe": 2.88, "V": 2.09}}, "without_it_on_the_same_k_points": {"sizes_of_spin_moments_μB": {"Fe": 2.89, "V": 2.08}}, "list_of_orders": [{"order": "the ground state's order (spins opposed in none of the Fe–Fe pairs at 2.34 Å, all of the Fe–V pairs at 2.69 Å, all at 3.04 Å and all of the Fe–Fe pairs at 5.81 Å)", "energy_meV_per_magnetic_atom": -2.4}, {"order": "Fe opposed to V (spins opposed in none of the Fe–Fe pairs at 2.34 Å, all of the Fe–V pairs at 2.69 Å, all at 3.04 Å and none of the Fe–Fe pairs at 5.81 Å)", "energy_meV_per_magnetic_atom": 0}, {"order": "spins opposed in none of the Fe–Fe pairs at 2.34 Å, 3/4 of the Fe–V pairs at 2.69 Å, 3/4 at 3.04 Å and none of the Fe–Fe pairs at 5.81 Å", "energy_meV_per_magnetic_atom": 96}, {"order": "spins opposed in all of the Fe–Fe pairs at 2.34 Å, half of the Fe–V pairs at 2.69 Å, all at 3.04 Å and all of the Fe–Fe pairs at 5.81 Å", "energy_meV_per_magnetic_atom": 248}]}, "structure": {"cell": {"a": 8.192, "b": 7.273, "c": 6.369}, "sites": [["Fe", "4h", 0, 0.1178, 0.1254], ["V", "4e", 0.2951, 0, 0], ["Te", "4g", 0.25, 0.3099, 0.25], ["Te", "4h", 0, 0.2162, 0.7274]], "relaxed_in": "r²SCAN+rVV10", "starting_structure": "a calculated one from the Open Quantum Materials Database"}, "ground_state": {"method": "r²SCAN+rVV10", "program": "dft", "energy_above_hull_meV_per_atom": 67}, "notes_on_the_results": {"notes": ["By their coarse meshes of k-points, the list's energies can be several meV off.", "Another structure of this formula, one from Alexandria in space group P2_1/c, lies 19 meV per atom below the crystal.", "The magnetic order is undecided, since the lowest states are too close to rank with confidence. One of them has a net moment of 1.0 μB per formula unit, and the values are for another. Spins are parallel out to 2.34 Å, and opposed in all of the Fe–V pairs at 2.69 Å and in all at 3.04 Å.", "This is the lowest state found from 51 collinear starts. The list's distances and energies, per Fe or V atom, are from rougher runs with fewer k-points, on the structure relaxed from parallel spins. With the two compared states relaxed and with the full k-points, this state lies 2.5 meV per Fe or V atom below the state that parallel spins led to. Some spins of a parallel start turned over by themselves, so there is no relaxed parallel state to compare with. The list leaves out further states, from +123 up.", "The ground state's bands, in r²SCAN+rVV10, touch or overlap only slightly, and that functional can close a real gap."]}}